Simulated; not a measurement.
{"formula": "La2Co5Ga4", "space_group": "Fmmm", "property": "plasma frequency and Fermi velocity", "method": {"name": "r²SCAN", "program": "The DFT code and BoltzTraP2 26.3.1", "known_error": "In our tests on 28 metals, its plasma frequencies missed the measured ones by 13% in the median and were mostly too high, most of all in the magnets Fe and FeSn, at 1.7 and 2.6 times the measured."}, "notes": ["BoltzTraP2 interpolated the bands from 587 irreducible k-points. The sums over the Fermi surface are at 300 K, without spin–orbit coupling. The plasma frequency is Drude's, unscreened. All electrons are taken to have one mean free path λ, which isn't calculated. Correlations that make electrons heavier are left out.", "These are the figures of the magnetic order that is given, and can change much with that order.", "The remaining notes are on the crystal's structure and ground state.", "r²SCAN puts the magnetic metals Cr, Fe and Co too low in energy beside many of their compounds, so one that has been made can seem unstable, most of all where that element is among its competing phases.", "r²SCAN can give a metal moments that are too large, or that the real one lacks, and can choose the wrong order."], "structure": {"cell": {"a": 5.493, "b": 9.692, "c": 14.199}, "sites": [["La", "8i", 0, 0, 0.3688], ["Co", "4a", 0, 0, 0], ["Co", "8e", 0.25, 0.25, 0], ["Co", "8f", 0.25, 0.25, 0.25], ["Ga", "16m", 0, 0.1583, 0.1283]], "relaxed_in": "r²SCAN", "starting_structure": "a guess, made by putting other elements into a known structure and scaling its cell"}, "values": {"plasma_frequency_eV": 2.37, "rms_fermi_velocity_1e5_m_per_s": 3.36, "resistivity_times_mean_free_path_1e-16_ohm_m2": 31.9, "lowest_plasma_frequency_eV": 2.21, "highest_plasma_frequency_eV": 2.55, "resistivity_times_mean_free_path_along_best_axis_1e-16_ohm_m2": 28.7, "resistivity_times_mean_free_path_along_worst_axis_1e-16_ohm_m2": 35.4, "spin_polarisation_of_current_percent": 36}, "ground_state": {"method": "r²SCAN", "program": "dft", "energy_above_hull_meV_per_atom": 187, "magnetic_order": "ferrimagnetic"}, "notes_on_the_results": {"notes": ["The plasma frequency is 2.55 eV along c, 2.33 along b and 2.21 along a, with a root mean square of 2.37.", "The resistivity times λ is 28.7 × 10⁻¹⁶ Ω m² along c, 32.4 along b and 35.4 along a, with a harmonic mean of 31.9.", "The mean plasma frequency is 1.95 eV for the majority spin and 1.34 eV for the minority spin, which add in squares. In these sums the two spins have 0.18 and 0.14 states per eV and atom, with root-mean-square velocities of 3.68 and 2.89 × 10⁵ m/s. With one relaxation time, the current's spin polarisation is 36%, in favour of the majority spin."]}, "run_times": {"this_property": ["r²SCAN single point with band energies, 5 runs (11 atoms, 480 k-points, spin-polarised): from 28 s (bands at 90 k-points) to 50 s (bands at 320 k-points) on 16 vCPUs (AMD EPYC), summing to 3.4 min.", "BoltzTraP2, band interpolation and Boltzmann transport, 3 runs (11 atoms): from 3 s (11 bands, 90 irreducible k-points) to 6 s (12 bands, 587 irreducible k-points) on 4 vCPUs (AMD EPYC), summing to 13 s.", "Together these used 55 vCPU-minutes."]}}